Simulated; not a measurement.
{"title": "Co-reactant's ligand exchange, on α-cristobalite SiO₂(101) with 4.9 single silanols per nm²: first BCl₃ binds at O–H and loses Cl as HCl; and in this step H₂ replaces the grafted group's Cl with H, releasing HCl", "sort": "co-reactant's ligand exchange", "process": "Steps of this sort occur in a co-reactant's half-cycle of atomic layer deposition. These molecules and this surface are one of many combinations that were calculated for comparison, and need not be a working process.", "equation": "O–BCl₂* + H₂ → O–BHCl* + HCl", "notation": "A star marks what is bound to the surface. The atoms before a grafted atom count the surface's hydrogens that its ligands have taken, and it may be bonded to more.", "surface": "α-cristobalite SiO₂(101) with 4.9 single silanols per nm², carrying the product of O–H* + BCl₃ → O–BCl₂* + HCl. Its B atom is bonded to one O of the face's own", "molecules": ["BCl₃, boron trichloride", "H₂, hydrogen", "HCl, hydrogen chloride"], "series": [{"series": "on α-cristobalite SiO₂(101) with 4.9 single silanols per nm²: first MCl₃ binds at O–H and loses Cl as HCl; and in this step H₂ replaces the grafted group's Cl with H, releasing HCl", "what_changes": "the central atom M", "here": "B"}, {"series": "on α-cristobalite SiO₂(101) with 4.9 single silanols per nm²: first BCl₃ binds at O–H and loses Cl as HCl; and in this step HY replaces the grafted group's Cl with Y, releasing HCl", "what_changes": "the molecule HY", "here": "H₂"}], "method": {"slab": "The slab was cut from the bulk crystal, with two sheets of tetrahedra. Its lowest layers are held at the bulk's places, and their cut bonds are capped with H. Its top was annealed with the learned potential PET-MAD-S 1.6, and r²SCAN+rVV10 then chose among several forms. The cell has r²SCAN+rVV10's own lattice constants. For this record DFT relaxed all but the 40 held atoms of the slab's 114 (BSi₃₂H₁₅O₆₄Cl₂), in a periodic cell of 12.86 by 12.86 Å at 99° (1.63 nm²) that is 22.5 Å high. Any DFT that went into making the slab beforehand, as for its lattice constants, was done in our DFT code, another plane-wave PAW code.", "dft": "Plane-wave PAW DFT in VASP 6.6.1, with a cutoff of 500 eV, the Γ point alone, Gaussian smearing of 0.01 eV and a dipole correction. Each gas is one molecule in a box, at the same cutoff. The PAW datasets are VASP's B_GW, Cl_h, H_GW, O_GW_new and Si, whose projectors are applied in real space on slabs. Structures were converged on r²SCAN+rVV10's own forces, to 0.03 eV/Å unless a doubt says otherwise, by our optimiser, in which a learned potential only chooses the next point. Each energy is then a single point from a fresh start, with its total moment held at a whole number. Where a closed shell on a slab had orbitals that polarise easily, or a narrow gap, a start with opposed moments was tried too, and a triplet if that won, if the gap was narrow or, in r²SCAN+rVV10, if one atom had filled and empty levels close together. A molecule with a small gap was tried at other total moments. Other methods began from r²SCAN+rVV10's moments, and on a slab kept an open shell's total. The lowest state is given, and that search can miss a lower one. The values in HSE06-D3(BJ), rev-vdW-DF2 and RPBE are such single points on r²SCAN+rVV10's structures, and not those methods' own minima or saddles. RPBE has no dispersion term, so can put a state that dispersion binds, as it does a large adsorbed molecule, far too high. Short launches in RPBE start each run, seed its spins, and print the charges of r²SCAN+rVV10's orbitals, which they then hold still. Their energies and forces, of which VASP can warn, aren't used.", "search": "Paths were searched with the potential PET-MAD (PET-MAD-S 1.6, learned from r²SCAN without spin), with D3(BJ) added. From 2 choices of reacting atoms it relaxed 204 poses with the bonds half made, tried to climb from 16 of them to saddles, and drove the bonds from 20 other starts, and found 36 paths, repeats included. A second learned potential made 132 further searches for saddles and relaxed 200 poses of the adsorbed gas. The path that is given began as the second potential's proposal. 7 of the lowest paths were then tried in DFT. The record gives one that runs downhill from the gas if there is one, and otherwise the lowest, preferring those without side reactions. Each saddle has a negative curvature in DFT, and was followed down on both sides. A lower path, or another reaction altogether, may exist. Any barrier between the gas and the path's start wasn't searched for in DFT.", "clusters": "A value “on a cluster” is the slab's in HSE06-D3(BJ), plus the named method's less HSE06-D3(BJ)'s on H3BCl2O, which is cut from each structure around the reacting atoms, with H on its 1 cut bonds. A gas is its own cluster. Those runs are PySCF's, all-electron and scalar-relativistic (X2C), with density fitting and no counterpoise correction. The functionals are in x2c-TZVPPall with added diffuse functions, and the VV10 and rVV10 terms are evaluated on densities that were converged without them. CCSD(T) is on restricted Hartree–Fock orbitals in x2c-TZVPPall, with a frozen core, and without the empty natural orbitals that MP2 and HSE06 hardly fill. MP2 adds those orbitals and the step to x2c-QZVPPall with diffuse functions, without extrapolating. Whatever the cluster leaves out, such as most of a molecule's binding by dispersion, stays the hybrid's. As a test of the cut, the change from r²SCAN+rVV10 to HSE06-D3(BJ) in the barrier differs by 0.03 eV between cluster and slab, or 2% of that value. In six other cases, ωB97M-V's values on a cluster lay a mean 0.07 eV (6%) from its values on the whole slab in our DFT code, mostly binding more, and 0.19 eV (25%) for one adsorption.", "zero_point_terms": "They are harmonic, from the vibrations of 6 atoms at and around the reacting bonds, with all the others held. Each is for r²SCAN+rVV10's own states, and needn't suit a method whose value is between others. DFT's are from central differences of 0.03 Å, which soften the turning of an X–H, so that a free H₂'s or HF's reads up to about 200i cm⁻¹. "}, "known_errors": ["This sort of step missed our check against measurements. Against 4 measured apparent activation energies, of silanes with silica's OH and of water with Al–CH₃, with zero-point terms added, r²SCAN+rVV10 was off by 0.27 eV on average (31% of their mean size), and too low in 2. On the same structures the error was 0.26 eV (30%) in HSE06-D3(BJ), 0.28 eV (33%) in rev-vdW-DF2, 0.48 eV (56%) in RPBE. Of 5 differences over 0.3 eV between those cases, r²SCAN+rVV10 had the right sign in 3, and was off by 0.45 eV (55%) on average. One reference was measured in supercritical CO₂, and one is our slope through two measured rates. No barrier of a metal precursor, or on a nitride, was checked. As a rough test of energies, one molecule's ligand exchanges in r²SCAN+rVV10 released this share of a whole cycle's measured heat, which includes the film's condensation: 72% for Al₂O₃. These checks, and any counts of repeated searches, are from calculations in our DFT code, another code. On our DFT code's structures for 81 cases, VASP's barriers and energies differed from that code's by a mean 0.016 eV in r²SCAN+rVV10 (1.4% of their mean size), by 0.009 eV or less in HSE06-D3(BJ) and RPBE (under 1%), and by 0.031 eV in rev-vdW-DF2 (3%). In the 38 quickest of 64 cases that were repeated whole, r²SCAN+rVV10's values differed by a median 0.013 eV (1%). But three of those searches ended with another path or site, and had values up to fourfold, or 1.5 eV, apart.", "In 97 random steps of this kind, searched with one potential, a second search with twice the tries found a path more than 0.1 eV lower, or one with no barrier, in 16, where barriers averaged 0.9 eV. Three slower ones hadn't ended, and neither search can find a mechanism that wasn't among its routes.", "In our DFT code, a finer k-mesh moved barriers and reaction energies by under 0.01 eV on average (under 1%), and by 0.17 eV at most.", "Energies are electronic ones, extrapolated to no smearing, with no zero-point, thermal or entropy terms and no spin–orbit coupling. They hold for this slab and coverage, and the slab's size wasn't varied for this case."], "reacting_bonds": {"site_and_mechanism": "at the grafted B, with the molecule's hydrogen going straight to the Cl", "bonds_to_form": ["H116–Cl113", "B112–H115"], "bonds_to_break": ["H115–H116"], "bonds_free_to_break_or_stay": ["B112–Cl113"]}, "outcome": "One saddle was found on the path.", "values": [{"quantity": "barrier", "definition": "The energy of the saddle less that of the adsorbed complex. The path itself starts 0.07 eV above the latter, and no barrier between those two was calculated.", "eV": {"r²SCAN+rVV10": 1.59, "CCSD(T) on a cluster": 1.84, "HSE06-D3(BJ)": 1.57, "rev-vdW-DF2": 1.58, "RPBE": 1.48, "ωB97M-V on a cluster": 1.77}, "agreement": "The slab's 3 methods with dispersion span 0.02 eV, or 1% of r²SCAN+rVV10's value.", "zero_point_term_to_add_eV": {"r²SCAN+rVV10": 0.1}}, {"quantity": "saddle's energy from the gas", "definition": "The energy of the saddle less that of the reactants apart. It's negative where the saddle lies below the gas's level.", "eV": {"r²SCAN+rVV10": 1.51, "CCSD(T) on a cluster": 1.76, "HSE06-D3(BJ)": 1.48, "rev-vdW-DF2": 1.49, "RPBE": 1.53, "ωB97M-V on a cluster": 1.69}, "agreement": "The slab's 3 methods with dispersion agree on the sign, and span 0.03 eV, or 2% of r²SCAN+rVV10's value. RPBE, without dispersion, has the same sign as r²SCAN+rVV10.", "zero_point_term_to_add_eV": {"r²SCAN+rVV10": 0.14}}, {"quantity": "reverse barrier", "definition": "The energy of the saddle less that of the path's end.", "eV": {"r²SCAN+rVV10": 1.26, "CCSD(T) on a cluster": 1.59, "HSE06-D3(BJ)": 1.3, "rev-vdW-DF2": 1.21, "RPBE": 1.21, "ωB97M-V on a cluster": 1.52}, "agreement": "The slab's 3 methods with dispersion span 0.09 eV, or 7% of r²SCAN+rVV10's value.", "zero_point_term_to_add_eV": {"r²SCAN+rVV10": -0.04}}, {"quantity": "largest rise", "definition": "Each method's own largest rise from one state to a later one, between the reactants and the products, among the states that it calculated. In r²SCAN+rVV10 it's from the adsorbed complex to the saddle.", "eV": {"r²SCAN+rVV10": 1.59, "CCSD(T) on a cluster": 1.84, "HSE06-D3(BJ)": 1.57, "rev-vdW-DF2": 1.58, "RPBE": 1.53, "ωB97M-V on a cluster": 1.77}, "agreement": "The slab's 3 methods with dispersion span 0.02 eV, or 1% of r²SCAN+rVV10's value.", "zero_point_term_to_add_eV": {"r²SCAN+rVV10": 0.1}}, {"quantity": "adsorption energy", "definition": "The energy of the adsorbed complex less that of the reactants apart. It's negative where the gas binds, before it reacts. Only places near the reacting sites were searched.", "eV": {"r²SCAN+rVV10": -0.08, "CCSD(T) on a cluster": -0.09, "HSE06-D3(BJ)": -0.09, "rev-vdW-DF2": -0.08, "RPBE": 0.05, "ωB97M-V on a cluster": -0.09}, "agreement": "The slab's 3 methods with dispersion agree on the sign, and span 0.01 eV. RPBE, without dispersion, has the opposite sign to r²SCAN+rVV10.", "zero_point_term_to_add_eV": {"r²SCAN+rVV10": 0.03}}, {"quantity": "reaction energy", "definition": "The energy of the products apart less that of the reactants apart. It's negative where the step releases energy. The surface after was relaxed from this path's end, and may not be in its lowest form.", "eV": {"r²SCAN+rVV10": 0.69, "CCSD(T) on a cluster": 0.6, "HSE06-D3(BJ)": 0.62, "rev-vdW-DF2": 0.68, "RPBE": 0.45, "ωB97M-V on a cluster": 0.61}, "agreement": "The slab's 3 methods with dispersion agree on the sign, and span 0.07 eV, or 10% of r²SCAN+rVV10's value. RPBE, without dispersion, has the same sign as r²SCAN+rVV10.", "zero_point_term_to_add_eV": {"r²SCAN+rVV10": 0.12}}, {"quantity": "reaction energy before anything leaves", "definition": "The energy of the path's end less that of the reactants apart.", "eV": {"r²SCAN+rVV10": 0.25, "CCSD(T) on a cluster": 0.16, "HSE06-D3(BJ)": 0.18, "rev-vdW-DF2": 0.28, "RPBE": 0.32, "ωB97M-V on a cluster": 0.17}, "agreement": "The slab's 3 methods with dispersion agree on the sign, and span 0.10 eV, or 40% of r²SCAN+rVV10's value. RPBE, without dispersion, has the same sign as r²SCAN+rVV10.", "zero_point_term_to_add_eV": {"r²SCAN+rVV10": 0.18}}, {"quantity": "desorption energy of what leaves", "definition": "The energy of the products apart less that of the path's end. It includes the surface's relaxation afterwards, and no barrier to it was searched for.", "eV": {"r²SCAN+rVV10": 0.43, "CCSD(T) on a cluster": 0.44, "HSE06-D3(BJ)": 0.44, "rev-vdW-DF2": 0.39, "RPBE": 0.13, "ωB97M-V on a cluster": 0.44}, "agreement": "The slab's 3 methods with dispersion agree on the sign, and span 0.05 eV, or 12% of r²SCAN+rVV10's value. RPBE, without dispersion, has the same sign as r²SCAN+rVV10.", "zero_point_term_to_add_eV": {"r²SCAN+rVV10": -0.06}}], "rate_constants": {"about": "log₁₀ of rates in s⁻¹ over one saddle at one site, by harmonic transition-state theory. Each takes its method's energies, and r²SCAN+rVV10's quantum vibrations of the atoms that the zero-point terms cover, with those under 50 cm⁻¹ raised to that. The spread is that of the methods with dispersion. It isn't the whole error, since tunnelling, other paths, anharmonic motion and the other atoms' entropy are left out. None is given where a barrier is too low for the theory, or from a molecule that the method binds by under 3kT. They haven't been checked against measurements, and aren't rates of growth or etching.", "tables": [{"of": "From the gas over the saddle. It's for a free site and an ideal gas at 1 Torr, and holds while adsorbed molecules mostly desorb again. None is given where they would mostly fill the site.", "rates": [{"celsius": 100, "log10_per_second": {"r²SCAN+rVV10": -17.5, "CCSD(T) on a cluster": -20.8, "HSE06-D3(BJ)": -17.0, "rev-vdW-DF2": -17.3, "RPBE": -17.7, "ωB97M-V on a cluster": -19.9}, "spread_in_decades": 3.8}, {"celsius": 200, "log10_per_second": {"r²SCAN+rVV10": -13.0, "CCSD(T) on a cluster": -15.6, "HSE06-D3(BJ)": -12.6, "rev-vdW-DF2": -12.8, "RPBE": -13.2, "ωB97M-V on a cluster": -14.9}, "spread_in_decades": 3.0}, {"celsius": 300, "log10_per_second": {"r²SCAN+rVV10": -10.1, "CCSD(T) on a cluster": -12.2, "HSE06-D3(BJ)": -9.8, "rev-vdW-DF2": -9.9, "RPBE": -10.2, "ωB97M-V on a cluster": -11.6}, "spread_in_decades": 2.4}, {"celsius": 400, "log10_per_second": {"r²SCAN+rVV10": -8.0, "CCSD(T) on a cluster": -9.9, "HSE06-D3(BJ)": -7.7, "rev-vdW-DF2": -7.9, "RPBE": -8.1, "ωB97M-V on a cluster": -9.3}, "spread_in_decades": 2.2}]}, {"of": "Backwards from the path's end over the saddle. The molecule can desorb instead, so this doesn't rank gases by how readily they react.", "rates": [{"celsius": 100, "log10_per_second": {"r²SCAN+rVV10": -3.9, "CCSD(T) on a cluster": -8.5, "HSE06-D3(BJ)": -4.5, "rev-vdW-DF2": -3.3, "RPBE": null, "ωB97M-V on a cluster": -7.4}, "spread_in_decades": 5.2}, {"celsius": 200, "log10_per_second": {"r²SCAN+rVV10": -0.4, "CCSD(T) on a cluster": -4.0, "HSE06-D3(BJ)": -0.9, "rev-vdW-DF2": 0.0, "RPBE": null, "ωB97M-V on a cluster": -3.2}, "spread_in_decades": 4.0}, {"celsius": 300, "log10_per_second": {"r²SCAN+rVV10": 1.8, "CCSD(T) on a cluster": -1.1, "HSE06-D3(BJ)": 1.5, "rev-vdW-DF2": 2.2, "RPBE": null, "ωB97M-V on a cluster": -0.4}, "spread_in_decades": 3.3}, {"celsius": 400, "log10_per_second": {"r²SCAN+rVV10": 3.4, "CCSD(T) on a cluster": 0.9, "HSE06-D3(BJ)": 3.1, "rev-vdW-DF2": 3.8, "RPBE": null, "ωB97M-V on a cluster": 1.5}, "spread_in_decades": 2.9}]}]}, "notes": ["A separate search over sites and conformers found no product of this equation alone that lies more than 0.05 eV below this path's.", "HSE06-D3(BJ)'s exact exchange is on VASP's coarser grid (PRECFOCK = Fast). "], "states": {"about": "All of these are r²SCAN+rVV10's, unless a key names another method. An atom's number is its place in the cell, and a bonded neighbour is any atom within about 1.3 times the sum of the covalent radii, which at a saddle can be a mere contact. Energies count from the surface before the step, with any arriving gas far away. An imaginary wavenumber is from DFT's curvature along a direction that the optimiser's model gave, so its size is roughly a lower limit. Stiff vibrations are the harmonic ones above 1300 cm⁻¹, of the atoms around the reacting bonds alone. A slab's gap and edges are those of the whole thin slab at its k-points, surface states and underside included, so they aren't the material's own. Where a molecule has no bound empty level, its LUMO is a state of its box. The dipole is the whole cell's, and is positive where its positive end is on top. Bader's charges are from VASP's smooth valence density, in basins that critic2 found, and in tests lay up to 0.23 e from those of our DFT code (about 6% of Si's, and 10% of H's). ", "in_order": [{"state": "the surface before the step", "is": "a minimum", "lengths_Å": {"B112–Cl113": 1.77}, "stiff_vibrations_per_cm": [1372], "bonded_neighbours_Å": {"B112": "O98 1.33, Cl114 1.75, Cl113 1.77", "Cl113": "B112 1.77"}, "bader_charges_e": {"B112": 2.2, "Cl113": -0.69}, "gap_eV": {"r²SCAN+rVV10": 6.6, "HSE06-D3(BJ)": 7.48}, "band_edges_from_the_vacuum_eV": {"r²SCAN+rVV10": {"highest_filled": -8.25, "lowest_empty": -1.65}, "HSE06-D3(BJ)": {"highest_filled": -8.95, "lowest_empty": -1.47}}, "dipole_e_Å": -0.2}, {"state": "the arriving gas", "is": "a molecule of H₂", "lengths_Å": {"H115–H116": 0.74}, "stiff_vibrations_per_cm": [4388], "bonded_neighbours_Å": {"H115": "H116 0.74", "H116": "H115 0.74"}, "bader_charges_e": {"H115": 0.0, "H116": 0.0}, "homo_lumo_gap_eV": {"r²SCAN+rVV10": 10.86, "HSE06-D3(BJ)": 11.46}}, {"state": "the adsorbed complex", "is": "a minimum off the path, the lowest that was found with the gas whole, which may lie at another site", "energy_eV": -0.08, "lengths_Å": {"H115–H116": 0.75, "H116–O87": 2.77, "H115–Cl114": 3.26}, "stiff_vibrations_per_cm": [1372, 4341], "bonded_neighbours_Å": {"O87": "Si63 1.62, Si83 1.62", "Cl114": "B112 1.75", "H115": "H116 0.75", "H116": "H115 0.75"}, "bader_charges_e": {"O87": -1.62, "Cl114": -0.7, "H115": 0.04, "H116": -0.03, "sum over the atoms from the gas": 0.0}, "gap_eV": {"r²SCAN+rVV10": 6.62, "HSE06-D3(BJ)": 7.52}, "dipole_e_Å": -0.19}, {"state": "the path's start", "is": "a minimum", "energy_eV": -0.01, "lengths_Å": {"H116–Cl113": 3.53, "B112–H115": 3.24, "H115–H116": 0.75, "B112–Cl113": 1.75}}, {"state": "the saddle", "is": "a saddle", "energy_eV": 1.51, "lengths_Å": {"H116–Cl113": 1.59, "B112–H115": 1.31, "H115–H116": 1.02, "B112–Cl113": 2.19}, "angles_deg": {"H115–H116–Cl113": 152, "B112–Cl113–H116": 42, "H116–H115–B112": 77, "Cl113–B112–H115": 89}, "imaginary_wavenumber_per_cm": 829, "stiff_vibrations_per_cm": [1321, 1372, 1640, 2171], "bonded_neighbours_Å": {"B112": "H115 1.31, H116 1.46, O98 1.35, Cl114 1.77, Cl113 2.19", "Cl113": "H116 1.59, B112 2.19", "H115": "B112 1.31", "H116": "B112 1.46, Cl113 1.59"}, "bader_charges_e": {"B112": 2.13, "Cl113": -0.48, "H115": -0.45, "H116": 0.31}, "gap_eV": {"r²SCAN+rVV10": 6.47, "HSE06-D3(BJ)": 7.29}, "dipole_e_Å": -0.16}, {"state": "the path's end", "is": "a minimum", "energy_eV": 0.25, "lengths_Å": {"H116–Cl113": 1.34, "B112–H115": 1.19, "H115–H116": 5.81, "B112–Cl113": 6.61}, "stiff_vibrations_per_cm": [1342, 2122, 2659], "bonded_neighbours_Å": {"B112": "H115 1.19, O98 1.34, Cl114 1.78", "Cl113": "H116 1.34", "H115": "B112 1.19", "H116": "Cl113 1.34"}, "bader_charges_e": {"B112": 2.1, "Cl113": -0.47, "H115": -0.59, "H116": 0.45}, "gap_eV": {"r²SCAN+rVV10": 6.72, "HSE06-D3(BJ)": 7.66}, "dipole_e_Å": -0.26}, {"state": "the surface after the step", "is": "a minimum", "lengths_Å": {"B112–H115": 1.19}, "stiff_vibrations_per_cm": [1346, 2660], "bonded_neighbours_Å": {"B112": "H115 1.19, O98 1.34, Cl114 1.78", "H115": "B112 1.19"}, "bader_charges_e": {"B112": 2.1, "H115": -0.59}, "gap_eV": {"r²SCAN+rVV10": 6.72, "HSE06-D3(BJ)": 7.64}, "band_edges_from_the_vacuum_eV": {"r²SCAN+rVV10": {"highest_filled": -8.34, "lowest_empty": -1.63}, "HSE06-D3(BJ)": {"highest_filled": -9.07, "lowest_empty": -1.43}}, "dipole_e_Å": -0.2}, {"state": "the leaving gas", "is": "a molecule of HCl", "lengths_Å": {"H116–Cl113": 1.28}, "stiff_vibrations_per_cm": [2971], "bonded_neighbours_Å": {"Cl113": "H116 1.28", "H116": "Cl113 1.28"}, "bader_charges_e": {"Cl113": -0.29, "H116": 0.29}, "homo_lumo_gap_eV": {"r²SCAN+rVV10": 7.8, "HSE06-D3(BJ)": 8.31}}]}, "structures": {"about": "Positions in Å of the reacting groups and the atoms that hold them, with the vacuum along +z. The slab is periodic in its plane, so two bonded atoms may be printed a cell apart. The minima and saddles are r²SCAN+rVV10's.", "the path's start": "O98 1.26 11.29 13.79; B112 0.80 11.00 15.01; Cl113 -0.09 9.54 15.37; Cl114 1.08 12.17 16.30; H115 3.44 9.23 15.59; H116 3.36 9.81 16.05", "the saddle": "O98 1.32 11.32 13.77; B112 1.78 10.99 14.99; Cl113 0.62 9.28 15.73; Cl114 1.88 12.22 16.26; H115 2.85 10.24 15.01; H116 2.12 9.61 15.32", "the path's end": "O98 1.39 11.31 13.79; B112 2.02 11.07 14.95; Cl113 -2.49 6.35 15.97; Cl114 2.08 12.39 16.13; H115 2.46 10.02 15.26; H116 -1.53 5.79 15.21"}, "run_times": ["search for the lowest product with the learned potential PET-MAD and D3(BJ), 2 runs (116 atoms): 530 to 536 s each on 16 vCPUs (AMD EPYC).", "first guesses at the step's saddles with the learned potential PET-MAD and D3(BJ), 2 runs (116 atoms): 339 to 471 s each on 16 vCPUs (AMD EPYC).", "relaxations with a learned potential, and not DFT, 3 runs (114 to 116 atoms): 22 to 43 s each on one shared H100.", "checks of the proposed structures with the learned potential PET-MAD and D3(BJ), 3 runs (116 atoms): 45 to 292 s each on 8 vCPUs (AMD EPYC).", "search for the step's paths with the learned potential PET-MAD and D3(BJ) (116 atoms): 2,195 s on 16 vCPUs (AMD EPYC).", "searches for saddles and their ends with a learned potential, and not DFT, 3 runs (116 atoms): 11 to 98 s each on one shared H100.", "single points of a molecule or a capped cluster in HSE06-D3(BJ), ωB97M-V, r²SCAN+rVV10, in a triple-zeta basis, in PySCF, 7 runs (2 to 7 atoms): 5 to 41 s each on 8 vCPUs (Intel Xeon).", "CCSD(T) of a molecule or a capped cluster in a triple-zeta basis, with MP2 in a quadruple-zeta one, in PySCF, 7 runs (2 to 7 atoms): 5 to 32 s each on 8 vCPUs (Intel Xeon)."]}